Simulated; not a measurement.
{"property": "hyperfine couplings of a paramagnetic defect, as ESR and ENDOR would see them", "host": "wurtzite GaN", "formula": "GaN", "defect": "Re on a site of Ga", "symbol": "Re_Ga", "charge": 2, "spin_S": "1", "method": "Every coupling is calculated by DFT, and not measured, in the plane-wave PAW program VASP 6.6.1 (a patched build), with the tensors as in Szász, Hornos, Marsman and Gali (Phys. Rev. B 88, 075202). Each is under its method's name: the screened hybrid HSE06; DD-PBE0, an unscreened hybrid with a share of 1/ε∞ = 0.184 of exact exchange (with ε∞ from r²SCAN in our DFT code); the meta-GGA r²SCAN; or the GGA PBEsol. With less exact exchange a trapped carrier tends to spread further. The cell has 156 sites, on r²SCAN's lattice from our DFT code, with the Γ point alone, a cutoff of 405 eV and the PAW files Ga_d_GW, N and Re_pv. The starting structure and the spin came from an earlier search over sites, shapes and spins, in r²SCAN and HSE06 in our DFT code. HSE06 relaxed it at that spin, aiming at forces under 0.05 eV/Å. Each method was then made self-consistent at that one structure and spin, from HSE06's orbitals. To show the one k-point's error, which is probably smaller in the hybrids, PBEsol was also run on a 2×2×2 Monkhorst–Pack mesh. The contact term includes VASP's perturbative term for the core's polarisation at N and Re, which VASP finds with a GGA's potential in every method. It leaves out the frozen core's polarisation at Ga. No quadrupole coupling is given for Re, as the field gradient there depends too much on the PAW file or on spin–orbit coupling. No zero-field splitting is given, since this method can't give one for spins on heavier atoms or on separate anions. The calculation is scalar-relativistic, with no spin–orbit coupling, and so has no g shift and no orbital term. It has no vibrations either. Nuclear spins, moments and abundances are from EasySpin's table, after Stone (IAEA INDC(NDS)-0658 and 0650).", "lab_check": "For transition-metal guests' own nuclei, the method missed its check against 28 measured couplings: HSE06's median error in a coupling's size was 39%, with 8 within 30%. DD-PBE0's was 39%, r²SCAN's 51% and PBEsol's 48%. Even the 16 d³ and d⁵ ions of V to Fe, which have little orbital moment, were all too small in size in HSE06, by 30 to 57%. The 5 d⁷ and d⁸ ions of Co, Ni and Cu, whose orbital term is left out, were all too large, by 15 to 216%. For nuclei other than transition-metal guests' own, the method passed its check against 73 measured couplings of 45 centres: HSE06's median error in a coupling's size was 7%, with 65 within 30%. DD-PBE0's was 7%, r²SCAN's 10% and PBEsol's 19%. HSE06's median error in 16 measured quadrupole couplings' sizes was 8%, and 58 of 71 centres had the point group of their source's model. Signs weren't checked, and many of the measured values were read from abstracts or from others' tables. Another 8 measured centres have no finished calculation.", "known_error": "In tests in HSE06 on a few centres, the largest coupling of the atom with the most spin changed by up to 7% in a cell twice as large (5 centres, in SiC, AlN, Si₃N₄ and HfO₂), by up to 3% with a higher cutoff and finer grids (9 centres), and by under 1% when relaxed further (10). In the first two of those tests, weaker couplings changed by up to 11% and 6%. All of those were at the Γ point. For five more centres in smaller cells of InGaZnO₄, In₂O₃ and ZnO, three of them at a mean-value point, the higher cutoff and finer grids changed none by over 4%. In narrower gaps the spin reaches further, and the errors are larger: for Se⁺ in Si, in PBEsol, 512 sites on a mesh changed the nearest Si's coupling by about 20%, and a weaker one by over a factor of two. Each PAW file was tested on a few small radicals or free ions, against all-electron X2C in PySCF in the same functional, with the coupling's operator by our own code. Each isotope below has VASP's error in a for the worst test with s-like spin, and for the worst with pure p or d spin, whose a comes from polarisation alone, where there was such a test. Those errors are percentages of the all-electron HSE06 value, and a positive one lies on the side away from zero. With p or d spin, much of r²SCAN's and PBEsol's difference from HSE06 in a is this error in the core's treatment, so b and the atoms' spins compare the functionals more fairly. The field gradients weren't tested in that way. Quadrupole couplings of B, Zn, Ga, Ge and In may be somewhat off. Searching 47 defects again, with three times the random moves, found a state that was over 0.1 eV lower at 5 of their 154 stable charges (3%), all in oxides.", "definitions": "Couplings are for H = S·A·I, with the state's whole spin S, and include the sign of the isotope's magnetic moment. The isotropic part a is the contact term. The axial part b is half of the dipolar principal value of largest size, so an axial tensor has a + 2b along its axis and a − b across it. At g = 2, 28.0 MHz splits a line by 1 mT. Vzz is the electric field gradient's principal value of largest size, and η is |Vxx − Vyy|/|Vzz|. In the methods other than HSE06, b and Vzz are from the principal values whose axes lie nearest to HSE06's. An atom's spin is the net spin, in electrons, of all the space that is nearer to it than to any other atom, so a vacancy's is shared among its neighbours. The parts by angular momentum are those within its PAW sphere, which misses much of a diffuse orbital and can take in some of a neighbour's. Places are in Å from the defect's middle. They and the axes are in the Cartesian frame of the primitive cell below. A small v is a vacancy.", "notes": ["Spin lies in the d shell of Re. Except in high-spin d⁵ and octahedral d³, the missing orbital term can change its couplings by up to a factor of three, or even their sign.", "No a is given for Re. ", "Re's b may be too large, through its PAW file."], "structure_in_HSE06": {"in_words": "One Re lies on a 4-fold site of Ga, with 4 N at 1.91 to 1.94 Å.", "atoms_as_element_x_y_z_spin": ["Re 0.00 0.00 0.00 1.37", "N 0.00 1.83 -0.57 0.08", "N -1.58 -0.91 -0.57 0.08", "N 1.59 -0.91 -0.57 0.08", "N 0.00 0.00 1.94 0.11"]}, "spin_on_all_atoms_by_element": {"HSE06": {"Ga": 0.17, "N": 0.45, "Re": 1.37}, "DD-PBE0": {"Ga": 0.18, "N": 0.47, "Re": 1.34}, "r²SCAN": {"Ga": 0.19, "N": 0.49, "Re": 1.32}, "PBEsol": {"Ga": 0.22, "N": 0.55, "Re": 1.23}, "PBEsol on the mesh": {"Ga": 0.22, "N": 0.55, "Re": 1.23}}, "isotopes": {"¹⁸⁷Re": {"I": "5/2", "γ/2π_MHz/T": 9.817, "Q_barn": 2.07, "natural_abundance_percent": 62.6, "tests_on_radicals": {"with pure d spin": {"all_electron_a_in_HSE06_MHz": -1908, "VASP's_error_percent": {"HSE06": -3, "r²SCAN": 2, "PBEsol": 18}}}}, "⁶⁹Ga": {"I": "3/2", "γ/2π_MHz/T": 10.248, "Q_barn": 0.171, "natural_abundance_percent": 60.108, "tests_on_radicals": {"with s-like spin": {"all_electron_a_in_HSE06_MHz": 1783, "VASP's_error_percent": {"HSE06": -1, "r²SCAN": -3, "PBEsol": 0}}, "with pure p spin": {"all_electron_a_in_HSE06_MHz": -310, "VASP's_error_percent": {"HSE06": 22, "r²SCAN": 31, "PBEsol": 5}}, "VASP's_error_in_b_in_HSE06_percent": -2}}, "¹⁴N": {"I": "1", "γ/2π_MHz/T": 3.078, "Q_barn": 0.02044, "natural_abundance_percent": 99.632, "tests_on_radicals": {"with s-like spin": {"all_electron_a_in_HSE06_MHz": 127, "VASP's_error_percent": {"HSE06": 2, "r²SCAN": 13, "PBEsol": 5}}, "with pure p spin": {"all_electron_a_in_HSE06_MHz": 26.2, "VASP's_error_percent": {"HSE06": 6, "r²SCAN": 67, "PBEsol": 22}}, "VASP's_error_in_b_in_HSE06_percent": 3}}}, "about_the_shells": "No symmetry was imposed on the runs. The approximate point group has those of the crystal's operations that keep the nearby atoms within 0.07 Å (0.2 Å in a flexible network, if its bonds match), and the main spins and their couplings within 15%, in HSE06 or on a mesh if one was run. Spins and tensors are averaged over it, since the supercell and its k-point often have less symmetry than the defect. Where they split like nuclei by more than that, the group found is too low. A shell is the nuclei of one element that lie about as far from the defect's middle and whose principal values match within about 5% of the largest, by symmetry or by chance. Its values are their mean, and its place, neighbours and axis are those of one of them. Only the defect's own atoms, those with the most spin and the most strongly coupled are given, and none that lies nearly as close to the defect's image in the next cell. The values are for one frozen structure, whose spin can be gathered on fewer atoms than ESR finds. A real centre that hops or tunnels between like distortions shows their average, and one on another of the host's sites may differ.", "approximate_point_group": "C3v", "shells": [{"nucleus": "¹⁸⁷Re", "count": 1, "role": "the defect's own and the one with the most spin in HSE06", "place_Å": "0.00 0.00 0.00", "neighbours": "4 N at 1.91 to 1.94 Å", "spin_on_each_atom": {"HSE06": 1.373, "DD-PBE0": 1.345, "r²SCAN": 1.316, "PBEsol": 1.234, "PBEsol on the mesh": 1.232}, "spin_in_its_sphere_in_HSE06": {"s": 0.016, "p": -0.001, "d": 1.398}, "axial_b_MHz": {"HSE06": 23.6, "DD-PBE0": 23.3, "r²SCAN": 20.3, "PBEsol": 22.4, "PBEsol on the mesh": 22.3}, "axis_of_b_in_HSE06": "0.00 0.00 1.00"}, {"nucleus": "⁶⁹Ga", "count": 3, "place_Å": "1.62 -0.93 -2.61", "from_the_nearest_atom_with_the_most_spin_Å": 3.21, "neighbours": "4 N at 1.92 to 2.04 Å", "spin_on_each_atom": {"HSE06": 0.014, "DD-PBE0": 0.014, "r²SCAN": 0.015, "PBEsol": 0.016, "PBEsol on the mesh": 0.017}, "spin_in_its_sphere_in_HSE06": {"s": 0.005, "p": 0.01, "d": 0.002}, "isotropic_a_MHz": {"HSE06": 43.7, "DD-PBE0": 46.0, "r²SCAN": 52.5, "PBEsol": 56.4, "PBEsol on the mesh": 56.7}, "axial_b_MHz": {"HSE06": 3.6, "DD-PBE0": 3.69, "r²SCAN": 3.77, "PBEsol": 3.94, "PBEsol on the mesh": 3.97}, "principal_values_in_HSE06_MHz": [50.9, 40.3, 40.0], "axis_of_b_in_HSE06": "-0.05 0.03 1.00", "quadrupole_coupling_eQVzz/h_MHz": {"HSE06": 31.5, "DD-PBE0": 31.3, "r²SCAN": 30.6, "PBEsol": 30.3, "PBEsol on the mesh": 30.3}, "η_in_HSE06": 0.28}, {"nucleus": "⁶⁹Ga", "count": 6, "place_Å": "3.25 0.03 0.08", "from_the_nearest_atom_with_the_most_spin_Å": 3.25, "neighbours": "4 N at 1.92 to 2.02 Å", "spin_on_each_atom": {"HSE06": 0.014, "DD-PBE0": 0.015, "r²SCAN": 0.015, "PBEsol": 0.017, "PBEsol on the mesh": 0.017}, "spin_in_its_sphere_in_HSE06": {"s": 0.004, "p": 0.01, "d": 0.001}, "isotropic_a_MHz": {"HSE06": 36.7, "DD-PBE0": 38.6, "r²SCAN": 44.8, "PBEsol": 47.1, "PBEsol on the mesh": 49.0}, "axial_b_MHz": {"HSE06": 3.3, "DD-PBE0": 3.39, "r²SCAN": 3.48, "PBEsol": 3.64, "PBEsol on the mesh": 3.63}, "principal_values_in_HSE06_MHz": [43.3, 33.4, 33.4], "axis_of_b_in_HSE06": "0.83 0.45 0.33", "quadrupole_coupling_eQVzz/h_MHz": {"HSE06": 28.5, "DD-PBE0": 28.3, "r²SCAN": 27.5, "PBEsol": 27.5, "PBEsol on the mesh": 27.3}, "η_in_HSE06": 0.21}, {"nucleus": "⁶⁹Ga", "count": 3, "place_Å": "1.64 -0.94 2.67", "from_the_nearest_atom_with_the_most_spin_Å": 3.27, "neighbours": "4 N at 1.93 to 2.03 Å", "spin_on_each_atom": {"HSE06": 0.013, "DD-PBE0": 0.014, "r²SCAN": 0.015, "PBEsol": 0.017, "PBEsol on the mesh": 0.017}, "spin_in_its_sphere_in_HSE06": {"s": 0.003, "p": 0.009, "d": 0.003}, "isotropic_a_MHz": {"HSE06": 28.3, "DD-PBE0": 30.0, "r²SCAN": 35.1, "PBEsol": 37.6, "PBEsol on the mesh": 39.0}, "axial_b_MHz": {"HSE06": 3.16, "DD-PBE0": 3.25, "r²SCAN": 3.28, "PBEsol": 3.5, "PBEsol on the mesh": 3.48}, "principal_values_in_HSE06_MHz": [34.7, 25.3, 25.1], "axis_of_b_in_HSE06": "0.83 -0.48 0.27", "quadrupole_coupling_eQVzz/h_MHz": {"HSE06": 26.6, "DD-PBE0": 26.5, "r²SCAN": 25.8, "PBEsol": 25.9, "PBEsol on the mesh": 25.8}, "η_in_HSE06": 0.01}, {"nucleus": "¹⁴N", "count": 1, "place_Å": "0.00 0.00 1.94", "from_the_nearest_atom_with_the_most_spin_Å": 1.94, "neighbours": "1 Re at 1.94 Å and 3 Ga at 2.03 Å", "spin_on_each_atom": {"HSE06": 0.109, "DD-PBE0": 0.112, "r²SCAN": 0.113, "PBEsol": 0.122, "PBEsol on the mesh": 0.122}, "spin_in_its_sphere_in_HSE06": {"p": 0.046}, "isotropic_a_MHz": {"HSE06": -1.22, "DD-PBE0": -1.19, "r²SCAN": 1.84, "PBEsol": -1.05, "PBEsol on the mesh": -1.01}, "core's_part_of_a_in_HSE06_MHz": -1.97, "axial_b_MHz": {"HSE06": -1.73, "DD-PBE0": -1.68, "r²SCAN": -1.61, "PBEsol": -1.48, "PBEsol on the mesh": -1.49}, "principal_values_in_HSE06_MHz": [-4.69, 0.51, 0.51], "axis_of_b_in_HSE06": "0.00 0.00 1.00", "quadrupole_coupling_eQVzz/h_MHz": {"HSE06": 0.61, "DD-PBE0": 0.57, "r²SCAN": 0.57, "PBEsol": 0.38, "PBEsol on the mesh": 0.38}, "η_in_HSE06": 0.0}, {"nucleus": "¹⁴N", "count": 3, "place_Å": "1.59 -0.91 -0.57", "from_the_nearest_atom_with_the_most_spin_Å": 1.92, "neighbours": "1 Re at 1.92 Å and 3 Ga at 2.02 to 2.04 Å", "spin_on_each_atom": {"HSE06": 0.085, "DD-PBE0": 0.087, "r²SCAN": 0.09, "PBEsol": 0.097, "PBEsol on the mesh": 0.097}, "spin_in_its_sphere_in_HSE06": {"s": -0.001, "p": 0.029}, "isotropic_a_MHz": {"HSE06": -1.56, "DD-PBE0": -1.48, "r²SCAN": 1.05, "PBEsol": -1.22, "PBEsol on the mesh": -1.21}, "core's_part_of_a_in_HSE06_MHz": -1.28, "axial_b_MHz": {"HSE06": -1.36, "DD-PBE0": -1.3, "r²SCAN": -1.25, "PBEsol": -1.1, "PBEsol on the mesh": -1.11}, "principal_values_in_HSE06_MHz": [-4.28, -0.86, 0.45], "axis_of_b_in_HSE06": "0.82 -0.47 -0.33", "quadrupole_coupling_eQVzz/h_MHz": {"HSE06": 0.35, "DD-PBE0": 0.31, "r²SCAN": 0.34, "PBEsol": 0.14, "PBEsol on the mesh": 0.15}, "η_in_HSE06": 0.88}, {"nucleus": "¹⁴N", "count": 6, "place_Å": "3.19 0.00 2.01", "from_the_nearest_atom_with_the_most_spin_Å": 3.77, "neighbours": "4 Ga at 1.93 to 1.96 Å", "spin_on_each_atom": {"HSE06": 0.005, "DD-PBE0": 0.005, "r²SCAN": 0.005, "PBEsol": 0.007, "PBEsol on the mesh": 0.007}, "spin_in_its_sphere_in_HSE06": {"p": 0.003}, "isotropic_a_MHz": {"HSE06": 0.72, "DD-PBE0": 0.77, "r²SCAN": 0.91, "PBEsol": 0.98, "PBEsol on the mesh": 0.96}, "core's_part_of_a_in_HSE06_MHz": -0.1, "axial_b_MHz": {"HSE06": 0.14, "DD-PBE0": 0.15, "r²SCAN": 0.14, "PBEsol": 0.16, "PBEsol on the mesh": 0.16}, "principal_values_in_HSE06_MHz": [1.0, 0.64, 0.52], "axis_of_b_in_HSE06": "0.75 0.13 0.65", "quadrupole_coupling_eQVzz/h_MHz": {"HSE06": -0.18, "DD-PBE0": -0.18, "r²SCAN": -0.17, "PBEsol": -0.17, "PBEsol on the mesh": -0.16}, "η_in_HSE06": 0.91}, {"nucleus": "¹⁴N", "count": 3, "place_Å": "1.59 -0.92 4.60", "from_the_nearest_atom_with_the_most_spin_Å": 4.95, "neighbours": "4 Ga at 1.93 to 1.96 Å", "spin_on_each_atom": {"HSE06": 0.004, "DD-PBE0": 0.004, "r²SCAN": 0.005, "PBEsol": 0.006, "PBEsol on the mesh": 0.006}, "spin_in_its_sphere_in_HSE06": {"p": 0.003}, "isotropic_a_MHz": {"HSE06": 0.62, "DD-PBE0": 0.67, "r²SCAN": 0.82, "PBEsol": 0.91, "PBEsol on the mesh": 0.91}, "core's_part_of_a_in_HSE06_MHz": -0.09, "axial_b_MHz": {"HSE06": 0.14, "DD-PBE0": 0.15, "r²SCAN": 0.17, "PBEsol": 0.18, "PBEsol on the mesh": 0.17}, "principal_values_in_HSE06_MHz": [0.91, 0.48, 0.47], "axis_of_b_in_HSE06": "0.32 -0.18 0.93", "quadrupole_coupling_eQVzz/h_MHz": {"HSE06": 0.34, "DD-PBE0": 0.34, "r²SCAN": 0.34, "PBEsol": 0.33, "PBEsol on the mesh": 0.31}, "η_in_HSE06": 0.23}], "agreement_between_methods": {"about": "Each is against HSE06. The overlap is 1 − Σ|s − s′|/Σ(|s| + |s′|) over all atoms, and is 1 where their spins are the same. The counts and the mean are over the shells above that have a principal value of 5 MHz or more in HSE06, and the mean is of the changes' sizes, in the principal value whose axis lies nearest to that of HSE06's largest.", "DD-PBE0": {"overlap_of_the_atoms'_spins": 0.99, "shells_with_the_same_sign_of_a": "3 of 3", "same_strongest_shell": true, "mean_change_in_the_largest_principal_value_percent": 5}, "r²SCAN": {"overlap_of_the_atoms'_spins": 0.97, "shells_with_the_same_sign_of_a": "3 of 3", "same_strongest_shell": true, "mean_change_in_the_largest_principal_value_percent": 19}, "PBEsol": {"overlap_of_the_atoms'_spins": 0.93, "shells_with_the_same_sign_of_a": "3 of 3", "same_strongest_shell": true, "mean_change_in_the_largest_principal_value_percent": 27}}, "host_crystal": {"space_group": "P6_3mc", "primitive_cell_Å": ["3.1839 0.0000 0.0000", "-1.5920 2.7574 0.0000", "0.0000 0.0000 5.1846"], "supercell_matrix": [[3, -1, 1], [-2, -3, 2], [1, -2, -2]], "nearest_image_Å": 12.6}, "run_times": ["a rough start in PBEsol or PBEsol+U, an HSE06 relaxation, and the couplings in HSE06 and then in the three other methods, and in PBEsol on a mesh, in VASP (156 atoms): 7,810 s on 32 vCPUs (AMD EPYC)."]}